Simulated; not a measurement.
{"material": "amorphous SiO₂/largely crystalline HfO₂ with an oxide layer of 75% Dy and 25% Cs", "family": "dipole layers between amorphous silica and largely crystalline hafnia", "design": {"dopant": "Dy", "codopant": "Cs", "share": 25}, "added_cations_1e14_per_cm2": {"Cs": 1.81, "Dy": 5.44}, "method": "Learned potentials made this structure. NEP89 quenched the two films, and PET-MAD relaxed them, and then, with every mass set to 25 u, melted the middle of the stack at 5000 K, held it at 3200 K for 4.5 ps, cooled it to 1400 K in 9 ps and then to 100 K, and relaxed it. r²SCAN in our DFT code at 500 eV (PAW, Γ point, dipole correction) then relaxed it for up to 12 steps, towards 0.12 eV/Å. Atoms tagged 0 stayed where the potentials put them, and those tagged 2 moved as one body. The undoped stacks' and crystalline oxides' values were calculated beforehand in our DFT code, with the same PAW files. A threshold shift is the vacuum step of a blank, which is the same stack with a layer of HfO₂, less this stack's. The learned potential is poor for open 4f shells, so it melted Y in place of Dy, and only the DFT relaxation tells the two apart. There Dy is trivalent, with its 4f electrons held in the core, so their levels are left out of the gap.", "check_against_measurements": "This method missed its check: for six elements, differences between mean shifts were 0.32 V off, where 0.25 was allowed and predicting no change gives 0.44. That supports a large change's direction, and not its size. The other quantities are unchecked. No measured shift was compared for Cs. Measured with Dy alone, in other stacks: about −0.25 V from a 1 nm cap, of which an unknown share reached the interface (Van Elshocht et al., Journal of Vacuum Science and Technology B 27, 209, 2009).", "limits": "There is no silicon channel, gate metal or fixed charge, and the layer was put at the interface by hand. The potentials have no explicit long-range electrostatics. PET-MAD's energies favour large dipoles more than r²SCAN's do, so it probably exaggerates differences between layers. The slab's free faces can set its gap. The melt's height is fixed by an assumed volume for each oxide, which the added thickness mostly repeats.", "note": "This is one small glass. Its step scatters from glass to glass by 0.6 to 1.2 V, depending on the layer, so only the mean of many is a prediction. A state's shares are as our DFT code divides it among the atoms, and another division would give other shares.", "caution": "Some of these results are doubtful; see the notes after them.", "zero_of_the_shifts": "The blank only adds HfO₂ to HfO₂, which should shift nothing, yet its vacuum step lies 0.26 ± 0.05 V from that of the stack with no layer, for an unknown cause. So the zero of these shifts is unsure by about that much, and those from the blank were mostly more negative than the measured ones.", "threshold_shift_of_all_cells_V": {"mean": -0.76, "standard_error": 0.079, "cells": 125, "mean_from_the_stack_with_no_layer": -0.489}, "r2SCAN": {"vacuum_step_hafnia_less_silica_eV": 0.026, "slab_gap_eV": 4.077, "highest_filled_state_shares": {"Si": 0.0, "O": 0.95, "Hf": 0.04, "Dy": 0.0, "Cs": 0.0}, "lowest_empty_state_shares": {"Si": 0.12, "O": 0.66, "Hf": 0.04, "Dy": 0.11, "Cs": 0.07}, "threshold_shift_V": -1.399, "largest_force_left_eV_per_angstrom": 1.132, "dopants": {"Cs": {"effective_coordination_number": 6.35, "oxygen_bond_angstrom": 3.161, "share_of_its_oxygens_on_Si": 0.73, "share_of_its_oxygens_on_Hf": 0.4}, "Dy": {"effective_coordination_number": 5.57, "oxygen_bond_angstrom": 2.256, "share_of_its_oxygens_on_Si": 0.28, "share_of_its_oxygens_on_Hf": 0.86}}, "Si_O_Si_bridges": 43, "oxygens_on_one_Si": 10, "O_O_bonds": 0}, "structure_from_the_learned_potentials": {"cell_angstrom": [10.5, 10.5, 29.0], "elements": "Si Si Si O Si O Si O O O O Si Si Si Si O O Si O Si Si O O Si O Si O O Si O O Si O Si O Si Si O Si Si Si O O O O O O O O Si O O O O Si O O O O O O O O O O O O O O O O O O Hf Hf O O O O O O O O O Hf O O O O O O O O Hf O O O Hf O Hf O O Hf O Hf Hf Hf O O O Hf O O Hf Hf O O Hf O O Hf Hf O O O Hf Hf O O Hf Hf O Hf O O O O Hf Hf O O Hf O O O Dy Cs O O O O Dy Dy O O O Cs Dy O Dy O Dy", "tags": "101111000111011101011101101001101000010001110000010101001001000001010111211112112111222122212111221211221122222222112222112121111211212112121221111111111111111111", "positions_angstrom": [[3.118, 5.468, 10.979], [4.583, 10.281, 6.038], [5.809, 5.935, 11.046], [0.042, 0.278, 11.822], [8.109, 9.358, 13.154], [8.33, 3.93, 10.006], [7.96, 3.932, 8.423], [3.571, 0.845, 5.28], [2.392, 4.998, 7.542], [1.655, 6.991, 17.847], [5.892, 6.746, 9.648], [8.062, 6.363, 13.187], [2.43, 1.911, 5.796], [3.315, 1.172, 11.484], [4.764, 3.233, 10.261], [3.057, 0.837, 9.879], [4.439, 0.126, 7.64], [1.26, 3.627, 12.204], [9.932, 1.533, 7.296], [9.286, 4.832, 10.946], [9.496, 10.192, 10.782], [4.364, 6.108, 11.782], [4.771, 2.489, 8.818], [2.899, 7.077, 16.737], [5.888, 4.323, 10.709], [3.667, 1.329, 8.442], [2.935, 6.529, 9.777], [2.744, 3.464, 5.368], [8.448, 7.494, 6.594], [8.78, 7.832, 13.155], [3.579, 10.444, 12.448], [3.612, 7.319, 6.325], [3.378, 4.072, 10.226], [7.721, 10.218, 5.856], [0.664, 5.128, 5.676], [2.115, 6.365, 8.373], [6.062, 6.389, 8.063], [0.133, 3.924, 11.058], [2.249, 4.91, 5.917], [8.604, 1.15, 8.15], [9.87, 1.815, 5.692], [2.113, 2.243, 11.968], [8.125, 9.813, 11.6], [9.121, 6.343, 10.308], [9.361, 3.34, 5.355], [0.924, 1.578, 5.227], [7.606, 2.42, 7.965], [9.434, 7.773, 7.872], [8.337, 8.736, 5.554], [9.913, 7.388, 9.342], [4.711, 6.505, 7.203], [4.676, 2.142, 11.457], [7.852, 10.403, 7.469], [6.651, 9.381, 13.838], [9.651, 4.77, 6.098], [9.295, 4.494, 7.671], [0.666, 6.445, 9.018], [6.132, 10.405, 5.511], [3.072, 6.178, 5.268], [7.737, 5.999, 14.711], [4.128, 8.732, 5.738], [7.008, 7.414, 7.288], [8.808, 6.131, 5.764], [6.715, 4.896, 8.053], [2.352, 7.602, 7.334], [4.134, 7.062, 17.921], [8.712, 0.802, 5.113], [10.112, 8.781, 10.144], [2.51, 1.845, 7.424], [9.052, 0.747, 9.634], [6.777, 6.458, 12.193], [8.903, 5.126, 12.506], [8.468, 1.715, 23.814], [2.924, 7.022, 19.797], [5.59, 8.744, 18.306], [1.801, 5.292, 19.902], [9.509, 8.753, 20.203], [8.438, 3.466, 21.86], [7.023, 10.197, 17.996], [9.603, 1.677, 20.214], [0.784, 8.701, 23.887], [4.362, 8.624, 20.135], [9.519, 6.841, 18.367], [4.248, 3.4, 18.082], [4.592, 5.203, 22.344], [8.472, 8.707, 23.823], [8.435, 10.454, 21.868], [6.977, 8.627, 19.852], [5.712, 3.457, 22.047], [3.222, 1.708, 23.826], [8.441, 6.965, 21.858], [7.072, 1.661, 19.78], [0.468, 6.96, 22.058], [3.018, 0.003, 19.746], [1.789, 1.766, 19.832], [9.582, 5.185, 20.249], [3.224, 8.698, 23.814], [7.182, 6.956, 23.44], [1.63, 0.013, 18.073], [9.848, 5.211, 22.345], [6.816, 1.305, 15.937], [4.286, 5.247, 20.172], [7.177, 3.461, 23.44], [3.189, 6.937, 21.866], [8.567, 6.62, 16.493], [2.32, 0.227, 16.179], [9.848, 8.706, 22.357], [3.183, 10.46, 21.869], [3.184, 3.448, 21.86], [3.222, 5.194, 23.82], [9.849, 1.709, 22.352], [0.781, 1.709, 23.882], [0.779, 5.209, 23.878], [7.18, 10.458, 23.448], [3.034, 3.447, 19.668], [6.973, 3.584, 17.996], [0.46, 3.459, 22.061], [1.933, 10.455, 23.457], [6.033, 8.704, 23.872], [0.462, 10.456, 22.074], [0.317, 1.782, 18.464], [8.101, 6.946, 19.835], [6.027, 5.208, 23.869], [1.493, 10.14, 14.528], [8.469, 5.215, 23.811], [0.265, 5.166, 18.595], [8.109, 3.432, 19.714], [1.834, 8.708, 19.908], [9.619, 3.446, 18.346], [1.932, 6.951, 23.451], [8.213, 10.483, 19.729], [8.986, 8.481, 16.299], [4.592, 1.708, 22.35], [6.987, 6.864, 17.812], [6.03, 1.714, 23.873], [1.577, 3.626, 17.985], [2.876, 5.753, 15.824], [4.6, 8.702, 22.347], [7.478, 10.008, 15.955], [5.707, 10.458, 22.063], [5.795, 8.916, 16.2], [1.932, 3.455, 23.449], [5.714, 6.953, 22.049], [7.059, 5.236, 20.015], [2.975, 8.515, 15.96], [0.193, 1.082, 13.845], [1.431, 8.1, 12.59], [0.969, 1.797, 16.107], [4.29, 10.341, 18.165], [2.065, 5.08, 12.15], [8.885, 10.361, 14.187], [5.767, 1.713, 17.928], [1.363, 4.087, 15.799], [0.697, 3.404, 13.698], [10.236, 5.35, 16.432], [4.262, 1.699, 20.207], [5.814, 3.357, 14.258], [0.203, 8.778, 18.383], [9.539, 0.19, 18.154], [5.579, 5.146, 18.394], [3.983, 0.858, 15.424], [4.534, 9.599, 14.395]]}, "structure_after_r2SCAN": {"cell_angstrom": [10.5, 10.5, 29.0], "elements": "Si Si Si O Si O Si O O O O Si Si Si Si O O Si O Si Si O O Si O Si O O Si O O Si O Si O Si Si O Si Si Si O O O O O O O O Si O O O O Si O O O O O O O O O O O O O O O O O O Hf Hf O O O O O O O O O Hf O O O O O O O O Hf O O O Hf O Hf O O Hf O Hf Hf Hf O O O Hf O O Hf Hf O O Hf O O Hf Hf O O O Hf Hf O O Hf Hf O Hf O O O O Hf Hf O O Hf O O O Dy Cs O O O O Dy Dy O O O Cs Dy O Dy O Dy", "tags": "101111000111011101011101101001101000010001110000010101001001000001010111211112112111222122212111221211221122222222112222112121111211212112121221111111111111111111", "positions_angstrom": [[3.08, 5.467, 10.984], [4.583, 10.281, 6.038], [5.749, 5.977, 10.985], [-0.013, 0.31, 11.792], [8.01, 9.269, 13.202], [8.304, 3.889, 10.002], [7.96, 3.932, 8.423], [3.571, 0.845, 5.28], [2.392, 4.998, 7.542], [1.005, 6.914, 17.616], [5.809, 6.797, 9.6], [7.953, 6.334, 13.086], [2.43, 1.911, 5.796], [3.299, 1.246, 11.46], [4.754, 3.276, 10.232], [3.057, 0.847, 9.872], [4.439, 0.126, 7.64], [1.198, 3.625, 12.165], [9.932, 1.533, 7.296], [9.25, 4.827, 10.912], [9.446, 10.162, 10.798], [4.337, 6.103, 11.775], [4.771, 2.489, 8.818], [2.284, 6.997, 16.568], [5.874, 4.373, 10.651], [3.667, 1.329, 8.442], [2.904, 6.538, 9.788], [2.744, 3.464, 5.368], [8.448, 7.494, 6.594], [8.745, 7.757, 13.202], [3.597, 10.576, 12.472], [3.612, 7.319, 6.325], [3.366, 4.103, 10.183], [7.721, 10.218, 5.856], [0.664, 5.128, 5.676], [2.115, 6.365, 8.373], [6.062, 6.389, 8.063], [0.124, 3.97, 10.986], [2.249, 4.91, 5.917], [8.604, 1.15, 8.15], [9.87, 1.815, 5.692], [2.101, 2.306, 11.894], [8.106, 9.761, 11.655], [9.086, 6.315, 10.245], [9.361, 3.34, 5.355], [0.924, 1.578, 5.227], [7.606, 2.42, 7.965], [9.434, 7.773, 7.872], [8.337, 8.736, 5.554], [9.91, 7.382, 9.342], [4.711, 6.505, 7.203], [4.666, 2.207, 11.439], [7.852, 10.403, 7.469], [6.537, 9.229, 13.805], [9.651, 4.77, 6.098], [9.295, 4.494, 7.671], [0.654, 6.436, 8.994], [6.132, 10.405, 5.511], [3.072, 6.178, 5.268], [7.375, 5.856, 14.488], [4.128, 8.732, 5.738], [7.008, 7.414, 7.288], [8.808, 6.131, 5.764], [6.715, 4.896, 8.053], [2.352, 7.602, 7.334], [3.495, 6.914, 17.752], [8.712, 0.802, 5.113], [10.082, 8.762, 10.162], [2.51, 1.845, 7.424], [8.986, 0.708, 9.638], [6.795, 6.573, 11.993], [8.842, 5.107, 12.464], [7.642, 1.526, 23.59], [2.151, 6.87, 19.58], [4.849, 8.608, 18.073], [1.002, 5.16, 19.715], [8.685, 8.623, 19.946], [7.612, 3.277, 21.636], [6.166, 10.189, 17.891], [8.82, 1.378, 19.936], [-0.042, 8.512, 23.664], [3.553, 8.499, 19.924], [8.844, 6.613, 18.235], [3.438, 3.268, 17.854], [3.766, 5.014, 22.12], [7.646, 8.519, 23.6], [7.609, 10.266, 21.644], [6.176, 8.408, 19.586], [4.886, 3.268, 21.824], [2.396, 1.519, 23.602], [7.615, 6.776, 21.635], [6.244, 1.54, 19.588], [-0.358, 6.771, 21.835], [2.186, -0.199, 19.561], [0.978, 1.57, 19.61], [8.745, 4.952, 20.044], [2.398, 8.51, 23.59], [6.356, 6.768, 23.216], [0.803, -0.209, 17.906], [9.022, 5.023, 22.122], [6.263, 0.95, 15.52], [3.488, 5.057, 19.943], [6.351, 3.272, 23.216], [2.363, 6.748, 21.642], [7.96, 6.362, 16.363], [1.949, 0.059, 16.198], [9.022, 8.518, 22.133], [2.357, 10.271, 21.646], [2.358, 3.259, 21.636], [2.396, 5.006, 23.596], [9.023, 1.52, 22.128], [-0.045, 1.52, 23.659], [-0.047, 5.02, 23.654], [6.354, 10.27, 23.224], [2.266, 3.251, 19.477], [6.187, 3.4, 17.663], [-0.366, 3.27, 21.838], [1.107, 10.266, 23.234], [5.207, 8.516, 23.648], [-0.364, 10.267, 21.85], [-0.427, 1.579, 18.161], [7.324, 6.741, 19.611], [5.201, 5.019, 23.646], [1.467, 10.283, 14.346], [7.643, 5.027, 23.587], [-0.516, 4.916, 18.457], [7.282, 3.243, 19.475], [1.011, 8.511, 19.749], [8.832, 3.22, 18.135], [1.106, 6.762, 23.227], [7.411, 10.374, 19.535], [8.516, 8.192, 16.186], [3.766, 1.52, 22.126], [6.339, 6.611, 17.584], [5.204, 1.525, 23.649], [0.815, 3.418, 17.886], [2.317, 5.682, 15.645], [3.774, 8.514, 22.124], [7.241, 9.871, 16.076], [4.881, 10.269, 21.84], [5.44, 8.781, 16.09], [1.106, 3.266, 23.225], [4.888, 6.764, 21.826], [6.243, 5.033, 19.774], [2.439, 8.439, 15.859], [-0.029, 1.073, 13.827], [1.524, 8.121, 12.69], [0.43, 1.607, 16.04], [3.424, 10.147, 17.882], [2.043, 5.053, 12.159], [8.752, 10.265, 14.268], [4.927, 1.586, 17.523], [0.934, 3.961, 15.75], [0.536, 3.344, 13.61], [9.66, 5.114, 16.299], [3.448, 1.499, 19.963], [5.543, 3.439, 14.269], [-0.569, 8.585, 18.158], [8.622, 0.019, 17.666], [4.799, 4.983, 18.162], [3.523, 1.126, 15.723], [4.582, 10.084, 14.438]]}, "notes_on_the_results": {"known_limit": "Where our DFT code holds a lanthanide's 4f shell in the core, it uses pslibrary's PAW files with an added f projector. That projector was set by agreement with VASP, so a repeat in VASP isn't wholly independent. "}, "run_times": ["melt and quench of 2 cells with the learned potential PET-MAD, 64 runs (162 atoms): 1,912 to 5,877 s each on 4 vCPUs (AMD EPYC, Intel Xeon).", "r²SCAN relaxation in our DFT code, 126 runs (162 atoms): 134 to 1,678 s each on 16 vCPUs (AMD EPYC, Intel Xeon).", "HSE06 single point in our DFT code, 4 runs (162 atoms): 499 to 772 s each on 16 vCPUs (AMD EPYC)."]}